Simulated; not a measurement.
{"formula": "Ta4CSe5", "space_group": "C2/m", "property": "plasma frequency and Fermi velocity", "method": {"name": "r²SCAN", "program": "The DFT code and BoltzTraP2 26.3.1", "known_error": "In our tests on 28 metals, its plasma frequencies missed the measured ones by 13% in the median and were mostly too high, most of all in the magnets Fe and FeSn, at 1.7 and 2.6 times the measured."}, "notes": ["BoltzTraP2 interpolated the bands from 826 irreducible k-points. The sums over the Fermi surface are at 300 K, without spin–orbit coupling. The plasma frequency is Drude's, unscreened. All electrons are taken to have one mean free path λ, which isn't calculated. Correlations that make electrons heavier are left out."], "values": {"plasma_frequency_eV": 2.6, "rms_fermi_velocity_1e5_m_per_s": 4.96, "resistivity_times_mean_free_path_1e-16_ohm_m2": 38.8, "lowest_plasma_frequency_eV": 1.15, "highest_plasma_frequency_eV": 4.08, "resistivity_times_mean_free_path_along_best_axis_1e-16_ohm_m2": 17.5, "resistivity_times_mean_free_path_along_worst_axis_1e-16_ohm_m2": 143}, "structure": {"cell": {"a": 16.051, "b": 3.448, "c": 7.19, "beta": 103.14}, "sites": [["Ta", "4i", 0.1338, 0, 0.0689], ["Ta", "4i", 0.4987, 0, 0.2012], ["C", "2a", 0, 0, 0], ["Se", "2c", 0, 0, 0.5], ["Se", "4i", 0.3306, 0, 0.1702], ["Se", "4i", 0.3383, 0, 0.6594]], "relaxed_in": "r²SCAN", "starting_structure": "a calculated one from the Alexandria database"}, "ground_state": {"method": "r²SCAN", "program": "dft", "energy_above_hull_meV_per_atom": 22, "magnetic_order": "none"}, "notes_on_the_results": {"notes": ["The plasma frequency is 4.08 eV along b, 1.54 at 4° from c and 1.15 at 4° from the normal to the bc plane, with a root mean square of 2.60. On their own k-mesh, these sums have 0.20 states per eV and atom at the Fermi level.", "The resistivity times λ is 17.5 × 10⁻¹⁶ Ω m² along b, 75.0 at 5° from c and 143 at 5° from the normal to the bc plane, with a harmonic mean of 38.8."]}, "run_times": {"this_property": ["r²SCAN single point with band energies, 5 runs (10 atoms, 240 k-points): from 11 s (bands at 128 k-points) to 19 s (bands at 826 k-points) on 16 vCPUs (AMD EPYC), summing to 76 s.", "BoltzTraP2, band interpolation and Boltzmann transport, 3 runs (10 atoms, 4 bands): from 2 s (128 irreducible k-points) to 4 s (826 irreducible k-points) on 4 vCPUs (AMD EPYC), summing to 9 s.", "Together these used 21 vCPU-minutes."]}}